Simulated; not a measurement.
{"formula": "Ce3GaBr3", "space_group": "Pm-3m", "property": "altermagnetism and spin splitting", "method": {"name": "r²SCAN+rVV10", "program": "dft", "known_error": "Its classing of a given order agreed with a second analysis for all 137 antiferromagnets in our tests, so it is as sure as the calculated order and structure."}, "notes": ["These values belong to the calculated collinear order, which may well not be the real one, and another order would have others.", "In the calculated order, spins are opposed in half of the Ce–Ce pairs at 4.27 Å and in all at 6.04 Å. The real crystal's pattern can be another.", "The remaining notes are on the crystal's structure and ground state.", "r²SCAN leaves the 4f electron of trivalent Ce at the Fermi level, which can make an insulator a metal. A partly filled 4f shell has several states in r²SCAN, and a calculation can end in one that is up to 0.1 eV per atom above the lowest.", "Without a U, r²SCAN+rVV10 can turn an insulating oxide or halide with moments into a metal.", "r²SCAN+rVV10 can give a metal moments that are too large, or that the real one lacks, and can choose the wrong order."], "caution": "The crystal's structure or ground state is in some doubt; see the notes after the results.", "structure": {"cell": {"a": 6.044}, "sites": [["Ce", "3c", 0, 0.5, 0.5], ["Ga", "1b", 0.5, 0.5, 0.5], ["Br", "3d", 0.5, 0, 0]], "relaxed_in": "r²SCAN+rVV10", "starting_structure": "a measured one from the Crystallography Open Database"}, "values": {"is_altermagnet": false, "largest_spin_moment_within_a_sphere_μB": 1.09}, "ground_state": {"method": "r²SCAN+rVV10", "program": "dft", "energy_above_hull_meV_per_atom": 0, "magnetic_order": "antiferromagnetic", "kind_of_order_is_decided_in_this_method": false}, "notes_on_the_results": {"notes": ["It isn't an altermagnet, since a translation takes one spin's atoms to the other's, which makes the two spins' bands the same at every k-point. None of the orders that were searched is one.", "The remaining notes are on the crystal's structure and ground state.", "One compound that might be among its lowest competing phases, Ce₁₀Ga₅Br₄ (from the Materials Project, space group I4/mcm, with 38 atoms in its primitive cell), went uncalculated, so the energy above the hull may be too low.", "The magnetic order is undecided, since the lowest states are too close to rank with confidence."]}}